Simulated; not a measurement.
{"formula": "CeVCl6", "space_group": "C2/m", "property": "band gap", "method": {"name": "HSE06, without phonons or spin–orbit coupling", "program": "dft", "known_error": "In our tests on 44 magnetic insulators of 3d metals, HSE06 missed the measured gap, mostly an edge of absorption, by 0.7 eV on average, and was usually too wide."}, "notes": ["The least direct gap is taken within one spin.", "HSE06 can hold up moments and open a false gap in a compound that is really a metal, as many with one d electron or a mixed valence are.", "Coordinates of k are in the reciprocal axes of the conventional cell.", "The remaining notes are on the crystal's structure and ground state.", "r²SCAN leaves the 4f electron of trivalent Ce at the Fermi level, which can make an insulator a metal. A partly filled 4f shell has several states in r²SCAN, and a calculation can end in one that is up to 0.1 eV per atom above the lowest.", "r²SCAN+U+rVV10 can choose the wrong magnetic order, or give one to a crystal that really has none."], "caution": "The crystal's structure or ground state is in some doubt; see the notes after the results.", "values": {"band_gap_eV": 2.34, "gap_type": "indirect, but nearly direct", "valence_top_at": "Γ", "conduction_bottom_at": "zone-boundary point k = (0, 1, 0)", "least_direct_gap_eV": 2.35, "least_direct_gap_at": "zone-boundary point k = (0, 1, 0)", "sizes_of_the_largest_moments_within_atomic_spheres_μB": {"V": 1.75, "Ce": 0.98}}, "structure": {"cell": {"a": 6.45, "b": 10.673, "c": 6.332, "beta": 106.05}, "sites": [["Ce", "2a", 0, 0, 0], ["V", "2d", 0, 0.5, 0.5], ["Cl", "4i", 0.2536, 0, 0.7197], ["Cl", "8j", 0.2101, 0.3399, 0.7318]], "relaxed_in": "r²SCAN+U+rVV10 (U = 1 eV on V)", "starting_structure": "a calculated one from the Alexandria database"}, "ground_state": {"method": "r²SCAN+U+rVV10", "program": "dft", "energy_above_hull_meV_per_atom": 103, "band_gap_eV": 0.0, "magnetic_order": "ferromagnetic", "kind_of_order_is_decided_in_this_method": false}, "notes_on_the_results": {"notes": ["Both edges belong to the majority spin.", "The structure was relaxed as a metal's, since r²SCAN+U+rVV10 leaves it no gap.", "The remaining notes are on the crystal's structure and ground state.", "The magnetic order is undecided, since the lowest states are too close to rank with confidence.", "The crystal comes out as a metal with its U, which suits insulators: a U favours moments, and an order of charges or orbitals that would open a gap can be missed."]}, "run_times": {"this_property": ["HSE06 single point with band energies, 2 runs (8 atoms, 100 k-points, spin-polarised): 79 min (bands at 8 k-points) and 87 min (bands at 11 k-points) on 16 vCPUs (Intel Xeon)."]}}